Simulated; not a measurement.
{"material": "Pt₃Te₄ on GaN(000-1)", "family": "contacts to nitride semiconductors", "design": {"semiconductor": "GaN", "face": "(000-1)", "contact": "Pt3Te4"}, "name": "Pt₃Te₄ on GaN(000-1)", "semiconductor": "GaN", "semiconductor_face": "(000-1)", "contact": "Pt3Te4", "contact_structure": "relaxed from COD 8104024", "contact_space_group": "R-3m", "spin": "none, so any magnetic order is left out", "terminating_element": null, "segregated_element": null, "method": "Periodic cells of alternating semiconductor and contact, each with two interfaces and its own orientation of the contact, which takes the strain. The learned potential PET-MAD chose each cell's endings and arrangement. Our DFT code then relaxed all but the semiconductor's middle in r²SCAN (PAW, 480 eV). A barrier joins r²SCAN's Fermi level to the bulk's HSE06 band edges through the electrostatic potential in that middle, with spin–orbit coupling in the valence edge. It is the named face's, and the interface energy is the mean of that face's and the opposite one's. The interface energy is against the bulk semiconductor and the strained contact, whose strain energy is the learned potential's, at the chemical potentials given, which are in the middle of any range that is left free, and against the pure element for any added atoms. That with no reservoir has each cell at the potentials that favour it least, of those that the two crystals allow. A relaxation has settled once its forces are under 0.12 eV/Å and the next step promises under 0.03 eV, or once they are under 0.35 eV/Å and two steps have gained under 0.03 eV.", "check_against_measurements": {"summary": "This method failed its comparison with measurements on such contacts. Against published electron barriers of 13 contacts on GaN and AlN, it was 1.16 eV off (root mean square), though studies of n-type and p-type layers differ by more than that among themselves. Within one study, the difference between two contacts was 1.00 eV off, which is worse than the 0.42 eV of predicting none. AlGaN₂, BN, most compounds and interface energies are unchecked. That comparison came before the search was made to favour stoichiometric faces, and a rerun of most of its cases was still worse than predicting none. The calculated gaps of GaN and AlN are 3.15 and 5.61 eV, against a measured 3.43 (Liu et al., MRS Proceedings) and 6.02 (Physical Review B 82, 075208, 2010). So these values are this method's, and aren't known to be a real contact's.", "properties": {}}, "notes": ["with one cell, the barrier is that of the arrangement found, and another search could give a different one", "on this polar face the barrier is rough, as the potential's slope in the semiconductor's middle is followed in a straight line to the face", "every interface is clean and at 0 K; the search lets the outer 3 to 4 Å of each crystal mix, which for a reactive metal can take up most or all of the contact, as that may be only 11 Å thick", "the search is short and can miss the lowest arrangement, and the barriers have no image lowering or band bending", "the k-mesh is shifted to leave out the zone's centre, so states at a band's very edge aren't sampled; a negative barrier means that the Fermi level lies in the band, and its size is rough", "VASP supplied the band edges' small steps from the k-mesh to the true extrema, and the spin–orbit shift", "in choosing the cells, any more or less N than a stoichiometric face has was priced at whichever end of the semiconductor's range of chemical potentials favours it least", "the search could add or remove outer atoms, so the element that meets the contact needn't be the one that usually ends this face"], "electron_barrier_eV": 2.47, "hole_barrier_eV": 0.68, "hse06_band_gap_eV": 3.15, "interface_energy_J_per_m2": 1.21, "interface_energy_with_no_reservoir_J_per_m2": 1.59, "values_are": "means over the cells", "cells_without_a_result": 0, "barrier_standard_error_eV": 0.27, "barrier_standard_error_is": "from the 0.27 eV by which such a contact's cells usually scatter", "chemical_potentials_against_the_elements_eV": {"Ga": -0.65, "N": -0.65, "Pt": -0.49, "Te": -0.36}, "cells": [{"contact_face": "(0001)", "contact_strains_percent": [5.2, 5.2], "area_angstrom2": 61.6, "formula": "Ga59N56Pt22Te32", "electron_barrier_eV": 2.47, "hole_barrier_eV": 0.68, "interface_energy_J_per_m2": 1.21, "rough_electron_barrier_at_the_opposite_face_eV": 0.05, "k_mesh": [4, 4, 1], "largest_force_eV_per_angstrom": 0.077, "relaxation_settled": true, "thickest_mixed_layer_angstrom": 0.0, "contact_atoms": 54, "contact_atoms_over_3.6_angstrom_from_the_semiconductors": 40, "structure_from_the_learned_potential": {"lattice_angstrom": [[6.377, 5.523, 0.0], [-7.971, 2.761, 0.0], [-3.974, 1.026, 45.041]], "species": ["Te", "Te", "Pt", "Te", "Pt", "Te", "Ga", "Ga", "Ga", "Ga", "Ga", "Ga", "N", "Ga", "N", "N", "N", "N", "N", "N", "Ga", "Ga", "Ga", "Ga", "Ga", "Ga", "Ga", "N", "N", "N", "N", "N", "N", "N", "Ga", "Ga", "Ga", "Ga", "Ga", "Ga", "Ga", "N", "N", "N", "N", "N", "N", "N", "Ga", "Ga", "Ga", "Ga", "Ga", "Ga", "Ga", "N", "N", "N", "N", "N", "N", "N", "Ga", "Ga", "Ga", "Ga", "Ga", "Ga", "Ga", "N", "N", "N", "N", "N", "N", "N", "Ga", "Ga", "Ga", "Ga", "Ga", "Ga", "Ga", "N", "N", "N", "N", "N", "N", "N", "Ga", "Ga", "Ga", "Ga", "Ga", "Ga", "Ga", "N", "N", "N", "N", "N", "N", "N", "Ga", "Ga", "Ga", "Ga", "Ga", "Ga", "N", "Ga", "N", "N", "N", "N", "N", "N", "Ga", "Ga", "Ga", "Pt", "Pt", "Pt", "Pt", "Te", "Te", "Te", "Te", "Te", "Te", "Te", "Te", "Pt", "Pt", "Pt", "Pt", "Te", "Te", "Te", "Te", "Te", "Te", "Te", "Te", "Pt", "Pt", "Pt", "Pt", "Pt", "Pt", "Pt", "Pt", "Te", "Te", "Te", "Te", "Te", "Te", "Te", "Te", "Pt", "Pt", "Pt", "Pt", "Te", "Te", "Te", "Te"], "cartesian_positions_angstrom": [[-1.038, 5.572, -13.3], [4.328, 5.24, -13.279], [-3.795, 5.333, -13.262], [1.432, 2.616, -13.27], [-7.285, 2.751, -13.244], [-4.538, 2.722, -13.262], [-3.236, 5.514, -10.8], [-7.903, 2.755, -10.789], [-0.079, 5.524, -10.725], [3.249, 5.496, -10.724], [-4.77, 2.738, -10.668], [1.599, 2.746, -10.651], [1.592, 6.384, -10.148], [-1.59, 2.76, -10.302], [-1.653, 6.454, -10.069], [3.176, 3.681, -10.053], [-1.549, 0.906, -10.054], [0.01, 3.698, -10.047], [-3.192, 3.688, -10.038], [-6.346, 3.671, -10.028], [-1.612, 6.445, -8.11], [1.594, 6.426, -8.122], [3.192, 3.677, -8.089], [-6.379, 3.67, -8.073], [-1.58, 0.887, -8.05], [-3.212, 3.701, -8.043], [0.026, 3.7, -8.036], [-1.593, 2.758, -7.499], [3.183, 5.518, -7.481], [-0.006, 5.538, -7.481], [-4.784, 2.738, -7.479], [1.602, 2.753, -7.463], [-3.192, 5.53, -7.456], [-1.588, 8.271, -7.454], [-4.783, 2.752, -5.502], [-3.188, 5.527, -5.492], [-1.593, 2.76, -5.5], [-0.0, 5.53, -5.503], [0.004, -0.005, -5.491], [1.6, 2.758, -5.493], [3.184, 5.521, -5.503], [-6.374, 3.678, -4.88], [3.188, 3.684, -4.878], [-3.189, 3.679, -4.888], [-1.593, 6.44, -4.876], [-1.596, 0.919, -4.887], [0.0, 3.683, -4.889], [1.594, 6.439, -4.88], [-6.377, 3.682, -2.917], [3.188, 3.682, -2.917], [-3.188, 3.682, -2.917], [-1.594, 6.443, -2.917], [-1.594, 0.92, -2.917], [0.0, 3.682, -2.917], [1.594, 6.443, -2.917], [-4.783, 2.761, -2.277], [-3.188, 5.522, -2.277], [-1.594, 2.761, -2.277], [0.0, 5.522, -2.277], [0.0, 0.0, -2.277], [1.594, 2.761, -2.277], [3.188, 5.522, -2.277], [-4.783, 2.761, -0.32], [-3.188, 5.522, -0.32], [-1.594, 2.761, -0.32], [0.0, 5.522, -0.32], [0.0, 0.0, -0.32], [1.594, 2.761, -0.32], [3.188, 5.522, -0.32], [-6.377, 3.682, 0.32], [3.188, 3.682, 0.32], [-3.188, 3.682, 0.32], [-1.594, 6.443, 0.32], [-1.594, 0.92, 0.32], [0.0, 3.682, 0.32], [1.594, 6.443, 0.32], [-6.377, 3.682, 2.277], [3.188, 3.682, 2.277], [-3.188, 3.682, 2.277], [-1.594, 6.443, 2.277], [-1.594, 0.92, 2.277], [0.0, 3.682, 2.277], [1.594, 6.443, 2.277], [-4.783, 2.761, 2.917], [-3.188, 5.522, 2.917], [-1.594, 2.761, 2.917], [0.0, 5.522, 2.917], [0.0, 0.0, 2.917], [1.594, 2.761, 2.917], [3.188, 5.522, 2.917], [-4.782, 2.764, 4.879], [-3.194, 5.525, 4.874], [-1.567, 2.776, 4.882], [-0.002, 5.495, 4.883], [0.004, -0.004, 4.873], [1.572, 2.781, 4.882], [3.193, 5.532, 4.874], [-6.389, 3.702, 5.454], [3.176, 3.689, 5.509], [-3.167, 3.686, 5.456], [-1.591, 6.431, 5.508], [-1.583, 0.932, 5.508], [0.0, 3.682, 5.618], [1.584, 6.426, 5.456], [-1.555, 0.962, 7.463], [-1.579, 6.394, 7.464], [3.138, 3.699, 7.464], [-6.33, 3.695, 7.412], [1.564, 6.482, 7.415], [-3.204, 3.64, 7.416], [-4.784, 2.765, 7.898], [0.0, 3.686, 7.7], [-1.568, 8.261, 8.013], [3.199, 5.561, 8.016], [-3.222, 5.517, 8.015], [-1.638, 2.777, 8.206], [1.605, 2.72, 8.206], [0.033, 5.558, 8.207], [-1.091, 8.011, 9.848], [3.186, 6.106, 9.848], [-3.673, 5.242, 9.851], [1.904, 1.909, 10.28], [0.595, 6.218, 10.289], [-2.49, 2.94, 10.29], [4.785, 4.613, 11.183], [-4.781, 2.763, 11.65], [-0.6, 1.549, 11.613], [2.165, 4.23, 11.618], [-1.549, 5.291, 11.623], [0.01, 3.675, 14.487], [-3.966, 5.05, 14.473], [3.189, 6.431, 14.473], [-0.787, 7.828, 14.474], [-2.386, 3.215, 15.761], [1.607, 1.832, 15.761], [0.808, 5.981, 15.761], [4.792, 4.596, 15.745], [2.405, 4.128, 17.035], [-1.579, 5.526, 17.034], [-0.797, 1.376, 17.035], [-4.773, 2.757, 17.043], [0.016, 3.672, 19.78], [-3.972, 5.053, 19.782], [3.204, 6.436, 19.783], [-0.781, 7.812, 19.782], [-2.376, 3.213, 20.884], [1.609, 1.83, 20.884], [0.813, 5.973, 20.884], [4.798, 4.592, 20.883], [2.409, 4.129, 22.277], [-1.578, 5.512, 22.279], [-0.78, 1.368, 22.277], [-4.765, 2.749, 22.28], [0.019, 3.671, 23.385], [-3.967, 5.051, 23.39], [3.208, 6.428, 23.389], [-0.778, 7.815, 23.39], [-2.361, 3.213, 26.124], [1.611, 1.834, 26.125], [0.824, 5.951, 26.121], [4.806, 4.598, 26.134], [-4.76, 2.747, 27.388], [-0.768, 1.368, 27.422], [-1.566, 5.51, 27.411], [2.421, 4.124, 27.423], [0.042, 3.656, 28.737], [-3.965, 5.042, 28.649], [3.201, 6.446, 28.73], [-0.77, 7.819, 28.656]]}, "structure_relaxed_in_r2scan": {"lattice_angstrom": [[6.377, 5.523, 0.0], [-7.971, 2.761, 0.0], [-3.992, 1.006, 45.029]], "species": ["Te", "Te", "Pt", "Te", "Pt", "Te", "Ga", "Ga", "Ga", "Ga", "Ga", "Ga", "N", "Ga", "N", "N", "N", "N", "N", "N", "Ga", "Ga", "Ga", "Ga", "Ga", "Ga", "Ga", "N", "N", "N", "N", "N", "N", "N", "Ga", "Ga", "Ga", "Ga", "Ga", "Ga", "Ga", "N", "N", "N", "N", "N", "N", "N", "Ga", "Ga", "Ga", "Ga", "Ga", "Ga", "Ga", "N", "N", "N", "N", "N", "N", "N", "Ga", "Ga", "Ga", "Ga", "Ga", "Ga", "Ga", "N", "N", "N", "N", "N", "N", "N", "Ga", "Ga", "Ga", "Ga", "Ga", "Ga", "Ga", "N", "N", "N", "N", "N", "N", "N", "Ga", "Ga", "Ga", "Ga", "Ga", "Ga", "Ga", "N", "N", "N", "N", "N", "N", "N", "Ga", "Ga", "Ga", "Ga", "Ga", "Ga", "N", "Ga", "N", "N", "N", "N", "N", "N", "Ga", "Ga", "Ga", "Pt", "Pt", "Pt", "Pt", "Te", "Te", "Te", "Te", "Te", "Te", "Te", "Te", "Pt", "Pt", "Pt", "Pt", "Te", "Te", "Te", "Te", "Te", "Te", "Te", "Te", "Pt", "Pt", "Pt", "Pt", "Pt", "Pt", "Pt", "Pt", "Te", "Te", "Te", "Te", "Te", "Te", "Te", "Te", "Pt", "Pt", "Pt", "Pt", "Te", "Te", "Te", "Te"], "cartesian_positions_angstrom": [[-1.0, 5.564, -13.288], [4.294, 5.249, -13.253], [-3.754, 5.347, -13.26], [1.426, 2.633, -13.283], [-7.334, 2.744, -13.24], [-4.524, 2.733, -13.281], [-3.234, 5.517, -10.814], [-7.905, 2.751, -10.803], [-0.082, 5.521, -10.744], [3.25, 5.498, -10.745], [-4.772, 2.739, -10.705], [1.596, 2.748, -10.683], [1.591, 6.387, -10.147], [-1.595, 2.762, -10.348], [-1.651, 6.454, -10.063], [3.177, 3.68, -10.057], [-1.546, 0.91, -10.052], [0.007, 3.696, -10.042], [-3.196, 3.692, -10.038], [-6.35, 3.672, -10.035], [-1.614, 6.447, -8.117], [1.594, 6.427, -8.141], [3.189, 3.678, -8.105], [-6.378, 3.672, -8.091], [-1.579, 0.893, -8.065], [-3.21, 3.701, -8.058], [0.022, 3.698, -8.052], [-1.594, 2.761, -7.487], [3.184, 5.521, -7.482], [-0.004, 5.538, -7.48], [-4.784, 2.74, -7.48], [1.6, 2.756, -7.462], [-3.195, 5.53, -7.454], [-1.588, 8.274, -7.453], [-4.784, 2.751, -5.507], [-3.19, 5.526, -5.495], [-1.594, 2.76, -5.502], [-0.001, 5.529, -5.508], [0.003, -0.004, -5.495], [1.598, 2.758, -5.497], [3.184, 5.522, -5.508], [-6.373, 3.679, -4.882], [3.188, 3.685, -4.88], [-3.19, 3.679, -4.888], [-1.594, 6.441, -4.878], [-1.596, 0.92, -4.888], [-0.0, 3.684, -4.89], [1.594, 6.439, -4.883], [-6.377, 3.682, -2.917], [3.188, 3.682, -2.917], [-3.188, 3.682, -2.917], [-1.594, 6.443, -2.917], [-1.594, 0.92, -2.917], [0.0, 3.682, -2.917], [1.594, 6.443, -2.917], [-4.783, 2.761, -2.277], [-3.188, 5.522, -2.277], [-1.594, 2.761, -2.277], [0.0, 5.522, -2.277], [0.0, 0.0, -2.277], [1.594, 2.761, -2.277], [3.188, 5.522, -2.277], [-4.783, 2.761, -0.32], [-3.188, 5.522, -0.32], [-1.594, 2.761, -0.32], [0.0, 5.522, -0.32], [0.0, 0.0, -0.32], [1.594, 2.761, -0.32], [3.188, 5.522, -0.32], [-6.377, 3.682, 0.32], [3.188, 3.682, 0.32], [-3.188, 3.682, 0.32], [-1.594, 6.443, 0.32], [-1.594, 0.92, 0.32], [0.0, 3.682, 0.32], [1.594, 6.443, 0.32], [-6.377, 3.682, 2.277], [3.188, 3.682, 2.277], [-3.188, 3.682, 2.277], [-1.594, 6.443, 2.277], [-1.594, 0.92, 2.277], [0.0, 3.682, 2.277], [1.594, 6.443, 2.277], [-4.783, 2.761, 2.917], [-3.188, 5.522, 2.917], [-1.594, 2.761, 2.917], [0.0, 5.522, 2.917], [0.0, 0.0, 2.917], [1.594, 2.761, 2.917], [3.188, 5.522, 2.917], [-4.784, 2.76, 4.879], [-3.197, 5.524, 4.877], [-1.569, 2.774, 4.887], [-0.007, 5.492, 4.887], [-0.001, -0.007, 4.876], [1.57, 2.78, 4.888], [3.192, 5.524, 4.874], [-6.387, 3.695, 5.454], [3.176, 3.686, 5.509], [-3.175, 3.684, 5.461], [-1.596, 6.431, 5.507], [-1.588, 0.929, 5.502], [-0.002, 3.681, 5.609], [1.587, 6.424, 5.451], [-1.566, 0.966, 7.456], [-1.582, 6.395, 7.465], [3.132, 3.69, 7.468], [-6.339, 3.695, 7.409], [1.566, 6.464, 7.404], [-3.202, 3.642, 7.419], [-4.788, 2.75, 7.907], [-0.002, 3.679, 7.699], [-1.585, 8.263, 8.012], [3.203, 5.552, 8.029], [-3.225, 5.522, 8.033], [-1.646, 2.77, 8.189], [1.609, 2.712, 8.189], [0.026, 5.56, 8.183], [-1.113, 8.085, 9.838], [3.181, 6.071, 9.856], [-3.652, 5.232, 9.863], [1.941, 1.891, 10.305], [0.568, 6.319, 10.231], [-2.52, 2.902, 10.287], [4.817, 4.603, 11.242], [-4.781, 2.761, 11.728], [-0.61, 1.552, 11.618], [2.196, 4.236, 11.586], [-1.51, 5.298, 11.58], [0.074, 3.681, 14.557], [-3.888, 5.054, 14.504], [3.253, 6.451, 14.503], [-0.725, 7.84, 14.494], [-2.327, 3.222, 15.802], [1.667, 1.834, 15.789], [0.87, 5.996, 15.792], [4.848, 4.606, 15.769], [2.477, 4.136, 17.067], [-1.515, 5.551, 17.087], [-0.73, 1.375, 17.081], [-4.708, 2.77, 17.083], [-0.001, 3.669, 19.779], [-3.983, 5.052, 19.783], [3.19, 6.431, 19.785], [-0.796, 7.808, 19.781], [-2.379, 3.212, 20.9], [1.607, 1.831, 20.893], [0.808, 5.971, 20.898], [4.794, 4.592, 20.896], [2.419, 4.135, 22.282], [-1.568, 5.517, 22.286], [-0.77, 1.373, 22.285], [-4.757, 2.754, 22.285], [0.032, 3.678, 23.403], [-3.956, 5.057, 23.404], [3.223, 6.435, 23.408], [-0.765, 7.819, 23.403], [-2.412, 3.203, 26.072], [1.567, 1.829, 26.07], [0.773, 5.944, 26.067], [4.76, 4.587, 26.085], [-4.811, 2.742, 27.342], [-0.812, 1.365, 27.389], [-1.613, 5.504, 27.379], [2.378, 4.121, 27.392], [0.003, 3.651, 28.693], [-4.018, 5.022, 28.603], [3.145, 6.44, 28.685], [-0.821, 7.812, 28.6]]}}], "notes_on_the_results": {"notes": ["the search could add or remove atoms at the chemical potentials given, as if from a reservoir, and the interface energy includes what that gained; had the two crystals been their only source, with pure elements left over, the same cells would give 1.59 J/m², or less if those elements reacted in turn"]}, "run_times": ["structure search with the learned potential PET-MAD (169 atoms): 873 s on 16 vCPUs (AMD EPYC).", "r²SCAN relaxation in our DFT code (169 atoms): 409 s on 16 vCPUs (Intel Xeon).", "r²SCAN single point in our DFT code (169 atoms): 1,746 s on 16 vCPUs (AMD EPYC)."]}